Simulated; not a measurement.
{"formula": "NiMn2O6", "space_group": "C2/m", "property": "magnetic ground state among collinear orders", "method": {"name": "r²SCAN+U+rVV10 (U = 2.4 eV on Ni and 1.7 eV on Mn)", "program": "dft", "known_error": "On oxides and halides with a U in our tests, it told rightly whether a magnet has a net moment or is an antiferromagnet in 158 of 184, missed measured ordered moments by 0.3 μB on average, and gave an order to 10 of 11 that really have none. Its competing phases and elements may have used any of our builds. Put on one zero, their energies agreed within 0.13 meV per atom in nine of ten, but about one magnetic run in fifty ended in another state."}, "notes": ["The moments are spins alone, and a site's is that within a sphere whose radius is about 0.4 of its atom's shortest bond.", "A label such as Ni1 counts that element's sites, in the structure's order.", "In our tests on oxides, the gap in r²SCAN with a U missed measured ones by 0.5 eV on average, and was about as often too wide as too narrow."], "caution": "Some of these results are doubtful; see the notes after them.", "structure": {"cell": {"a": 4.906, "b": 8.498, "c": 8.946, "beta": 100.5}, "sites": [["Ni", "2a", 0, 0, 0], ["Ni", "2d", 0, 0.5, 0.5], ["Mn", "4g", 0, 0.3334, 0], ["Mn", "4h", 0, 0.1666, 0.5], ["O", "4i", 0.1355, 0, 0.3925], ["O", "4i", 0.2925, 0, 0.8923], ["O", "8j", 0.1285, 0.3357, 0.3922], ["O", "8j", 0.1999, 0.1644, 0.1077]], "relaxed_in": "r²SCAN+U+rVV10 (U = 2.4 eV on Ni and 1.7 eV on Mn)", "starting_structure": "a calculated one from the Alexandria database"}, "values": {"magnetic_order": "ferromagnetic", "kind_of_order_is_decided_in_this_method": false, "net_moment_μB_per_formula_unit": 6.0, "magnetisation_T": 0.76, "site_moments_μB": {"Ni1": 0.2, "Ni2": 0.2, "Mn1": 2.67, "Mn2": 2.67, "O1": -0.05, "O2": -0.05, "O4": -0.05, "O3": -0.05}, "list_of_orders": [{"order": "parallel spins", "energy_meV_per_magnetic_atom": 0}, {"order": "spins opposed in none of the Mn–Mn pairs at 2.83 Å, half at 4.70 Å and none at 7.48 Å", "energy_meV_per_magnetic_atom": 0.7}, {"order": "spins opposed in 1/3 of the Mn–Mn pairs at 2.83 Å, half at 4.70 Å and half at 7.48 Å", "energy_meV_per_magnetic_atom": 1.3}, {"order": "spins opposed in none of the Mn–Mn pairs at 2.83 Å, all at 4.70 Å and none at 7.48 Å", "energy_meV_per_magnetic_atom": 1.3}, {"order": "spins opposed in all of the Mn–Mn pairs at 2.83 Å, none at 4.70 Å and all at 7.48 Å", "energy_meV_per_magnetic_atom": 3.8}]}, "ground_state": {"method": "r²SCAN+U+rVV10", "program": "dft", "energy_above_hull_meV_per_atom": 146}, "notes_on_the_results": {"notes": ["Opposed spins lay about as low or lower in the rougher runs, and that order may not have been relaxed in the structure by which parallel spins then gained, so the kind of order isn't decided.", "By their coarse meshes of k-points, the list's energies can be several meV off.", "The crystal's relaxation began in space group Cmce with 18 atoms in the primitive cell, and didn't keep that symmetry.", "Another structure of this formula, one built by analogy with a form of NiV₂O₆, in space group P-1, lies 25 meV per atom below the crystal.", "This is the lowest state found from 22 collinear starts. The list's distances and energies, per Mn, are from rougher runs with fewer k-points, on the structure to which parallel spins first relaxed. With the two compared states relaxed and with the full k-points, the best other state (spins opposed in 1/3 of the pairs at 2.83 Å, half at 4.70 Å and half at 7.48 Å) lies 1.1 meV per Mn higher. The list leaves out further states, from +1.3 up.", "Parallel spins gain 16.6 meV per Mn by a distortion that changes the crystal's symmetry, to which an opposed order led, and the comparison allows for that."]}}